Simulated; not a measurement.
{"formula": "ReF5", "space_group": "C2/c", "property": "electric field gradients and quadrupole couplings", "method": {"name": "r²SCAN+rVV10", "program": "dft", "known_error": "In our tests on 74 crystals, none a known magnet or with a U, 83 quadrupole couplings lay typically 10% from the measured ones, but small ones can be far off, and in four salts with nearly degenerate d orbitals Fe's Mössbauer splittings were mostly 1.6 to 3 times too large."}, "notes": ["The gradients are for atoms at rest. Vzz is the tensor's principal value of largest size. A coupling is the size of eQVzz/h, for the isotope's tabulated quadrupole moment Q (Stone, IAEA, INDC(NDS)-0833, 2021). A site's number counts its element's sites in the structure's order. The gradients are calculated with harder PAW data than usual, which can change the gradients at elements other than Re by about a tenth.", "Spin–orbit coupling is left out, which can move the gradients at and beside Re. In our tests it moved some heavy elements' by next to nothing, and Bi's in Bi₂Se₃ by over half.", "The gradients are those of the magnetic state, whose order, uneven filling of the orbitals or slight distortion can give a site a gradient or an asymmetry that the structure's symmetry forbids. Where it makes a site's atoms differ, the largest is given. An NQR line leaves out the hyperfine field of that order, which would split it.", "The remaining notes are on the crystal's structure and ground state.", "Without a U, the gap in r²SCAN+rVV10 of a compound with moments on an open d shell can be several times too narrow.", "With spin–orbit coupling a gap in r²SCAN+rVV10 is usually too narrow, so it needn't be nearer the real one than the gap without.", "The magnetic orders were compared without spin–orbit coupling, which is strong on Re, and can change which is lowest.", "r²SCAN+rVV10 can choose the wrong magnetic order, or give one to a crystal that really has none."], "caution": "The crystal's structure or ground state is in some doubt; see the notes after the results.", "structure": {"cell": {"a": 9.412, "b": 4.855, "c": 7.434, "beta": 113.49}, "sites": [["Re", "4a", 0, 0, 0], ["F", "4e", 0, 0.1532, 0.25], ["F", "8f", 0.0925, 0.3139, 0.9551], ["F", "8f", 0.193, 0.1514, 0.6403]], "relaxed_in": "r²SCAN+rVV10", "starting_structure": "a calculated one from the Alexandria database"}, "values": {"sites": {"Re": {"Vzz_1e21_V_per_m2": 17.4, "asymmetry": 0.13, "Vzz_axis": "towards a neighbouring F", "isotope": "187Re", "quadrupole_coupling_size_MHz": 815, "highest_NQR_line_MHz": 244}, "F1": {"Vzz_1e21_V_per_m2": 16.7, "asymmetry": 0.35}, "F2": {"Vzz_1e21_V_per_m2": 7.96, "asymmetry": 0.66}, "F3": {"Vzz_1e21_V_per_m2": 8.09, "asymmetry": 0.76}}}, "ground_state": {"method": "r²SCAN+rVV10", "program": "dft", "energy_above_hull_meV_per_atom": 18, "magnetic_order": "antiferromagnetic"}, "notes_on_the_results": {"notes": ["Among the atoms of Re, Vzz lies along 2 different directions.", "By Löwdin's projections, Re's d orbitals hold 4.44 electrons, and dxy + dx²−y² − (dxz + dyz)/2 − dz² is −0.44, with z along the axis of Vzz. These counts move charge from anions to cations, so they compare only between sites with like neighbours, and to about 0.03 electron. A positive imbalance makes Vzz more positive, but uneven p orbitals, which aren't counted, often outweigh it.", "The remaining notes are on the crystal's structure and ground state.", "The crystal's relaxation moved far from the starting structure."]}, "run_times": {"this_property": ["r²SCAN+rVV10 single point with electric field gradients (12 atoms, 240 k-points, spin-polarised, 800 eV cutoff): 36 s on 16 vCPUs (AMD EPYC).", "r²SCAN+rVV10 single point (12 atoms, 240 k-points, spin-polarised): 29 s on 16 vCPUs (Intel Xeon).", "Together these used 17 vCPU-minutes."]}}